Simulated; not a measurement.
{"fragment": "CHC(C)O", "formula": "C3HO", "face": "Ir(100)", "about": "Part of a network of reactions for the thermal atomic layer deposition of Ir on itself. The slab was cut from the crystal at rev-vdW-DF2's lattice (a = 3.859 Å), and is 7.7 Å thick, with its lowest 60% of atoms held. In rev-vdW-DF2 its surface energy is 22% above that of the lowest face that was tried, (111). In rev-vdW-DF2's tests of this slab with Cl, CO and an adatom, a finer k-mesh than the energies' moved an energy of adsorption by up to 0.009 eV (0.5%), a wider cell (where the site was the same) by 0.02 eV (0.9%), and more held layers by 0.06 eV (3.3%), where the percentages are of those energies' mean size. This face is as it was cut. A real clean Ir(100) takes on a denser, nearly hexagonal top layer, which many adsorbates undo, and which wasn't calculated.", "method": "Plane-wave PAW DFT. rev-vdW-DF2 made the structures and vibrations, from starts that learned potentials proposed, and r²SCAN+rVV10, optB88-vdW and RPBE are single points on those structures. optB88-vdW is close kin to rev-vdW-DF2, so their agreement shows little, and RPBE has no dispersion, so it binds large fragments too weakly. A star marks what is adsorbed. Each fragment is alone in its cell on a clean face, where a film that grows is crowded and rough. Energies are electronic, with no zero-point energy unless they say so. The slab is Ir80, with its lowest 48 atoms held, in a cell of 1.19 nm² by 25 Å, with a dipole correction. Its k-mesh is 2×2 shifted for structures and 3×3 shifted for energies, which are extrapolated from a Gaussian smearing of 0.2 eV. Each energy had a search for lower electronic states. rev-vdW-DF2's also tested for a magnet, and the other methods have spin only where it found one. Free molecules and solids were relaxed in rev-vdW-DF2 too, in cells and meshes of their own, and each method has one cutoff for them and the slab. Atoms count as bonded within 1.22 times the sum of their covalent radii plus 0.1 Å, and hollows of different stacking aren't told apart. Wavenumbers are with the slab held still, so by the reduced mass the stretch of a bond to one of its atoms is too low, by up to about half where that atom is much the lighter.", "search": "The learned potential PET-MAD relaxed 112 starts, which were made by docking it at random sites. It then tried 64 changes to the lowest. Another learned potential relaxed 144 more starts. DFT relaxed 2 of the proposed structures.", "known_errors": ["Against 9 binding energies of H, O and small molecules on Ru, Rh and Ir, derived from measurements, the mean absolute error was 0.33 eV (29% of the mean size) in rev-vdW-DF2, 0.49 (43%) in r²SCAN+rVV10, 0.33 (29%) in optB88-vdW and 0.29 (25%) in RPBE. In rev-vdW-DF2, all of them were too strong. RPBE's error is mostly that of NH₃ and two alkanes, which it binds too weakly or not at all. In rev-vdW-DF2, 7 differences between them of over 0.2 eV (0.61 on average) were 25% off, and 100% had the right sign. So rev-vdW-DF2 missed our pass mark (0.2 eV and 25%, with differences under 50% off and 85% right in sign). Trends between faces are barely tested. No measured case had a halogen, a precursor or a large ligand, or was on Mo or a compound.", "A random 75 early fragments were searched again, about three times as hard and from another seed. In rev-vdW-DF2 that found a state over 0.1 eV lower (3% of a mean formation energy) in 6 of them, by at most 0.8 eV. The larger ones among them had had about 50 to 65 starts on PET-MAD, where later ones have 112."], "first_starts_that_became_something_else_on_PET-MAD": {"CCO* + CH*": 6, "cyclo[C(O)CCH]*": 6, "CHCCO*": 3, "CCHCO*": 3, "others": 4}, "formation_energy_eV": {"reaction": "3 CH4(g) + H2O(g) → CHC(C)O* + 6.5 H2(g)", "rev-vdW-DF2": 3.55, "r²SCAN+rVV10": 3.9, "optB88-vdW": 3.55, "RPBE": 4.62, "range": "1.07 eV, 27% of their mean size (0.35 eV without RPBE)", "signs": "agree"}, "in_rev-vdW-DF2": {"bonded": "C to 2 Ir (×2)", "bonds_to_the_slab_Å": {"C1–Ir(s)": [1.92, 1.92], "C3–Ir(s)": [2.09, 2.09]}, "own_bonds_Å": {"C1–C2": 1.5, "C2–C3": 1.51, "C3–H4": 1.1, "C2–O5": 1.21}, "bader_charge_e": -0.55, "bader_charges_e": {"C1": -0.32, "C2": 1.02, "C3": -0.29, "H4": 0.08, "O5": -1.04}, "work_function_eV": {"clean": 5.81, "with_it": 6.19}, "d_band_centre_of_the_bonded_atoms_when_clean_eV": -2.02, "largest_move_of_a_slab_atom_Å": 0.13, "wavenumbers_cm-1": "71 155 282 342 353 504 599 672 678 805 901 980 1114 1660 2989", "poses_and_their_eV_above_it_on_the_structures_mesh": [["C to 2 Ir (×2)", 0.0], ["C to 4 Ir; C to 1 Ir", 0.74]], "structure_Å": "C1 0.00 0.00 1.37; C2 0.00 1.09 2.40; C3 0.00 2.40 1.65; H4 0.00 3.25 2.35; O5 0.00 0.95 3.60; Ir(s) -1.41 -0.37 0.12; Ir(s) 1.41 -0.37 0.11; Ir(s) -1.36 2.43 0.08; Ir(s) 1.37 2.43 0.08"}, "run_times": ["a search for a fragment's poses with the learned potential PET-MAD (85 atoms): 652 s on 16 vCPUs (Intel Xeon).", "relaxations with a learned potential, and not DFT (85 atoms): 29 s on one shared H100.", "rev-vdW-DF2 relaxation of a slab, 3 runs (80 to 85 atoms): 58 to 207 s each on 16 vCPUs (Intel Xeon).", "rev-vdW-DF2 single point on a slab, with a search for lower electronic states, 3 runs (80 to 85 atoms): 29 to 823 s each on 16 vCPUs (AMD EPYC, Intel Xeon).", "r²SCAN+rVV10 single point on a slab, with a search for lower electronic states, 2 runs (80 to 85 atoms): 193 to 203 s each on 16 vCPUs (AMD EPYC).", "optB88-vdW single point on a slab, with a search for lower electronic states, 2 runs (80 to 85 atoms): 49 to 82 s each on 16 vCPUs (AMD EPYC).", "RPBE single point on a slab, with a search for lower electronic states, 2 runs (80 to 85 atoms): 56 to 85 s each on 16 vCPUs (AMD EPYC, Intel Xeon).", "rev-vdW-DF2 force constants of an adsorbate by finite differences in the DFT code (85 atoms): 582 s on 16 vCPUs (AMD EPYC)."]}